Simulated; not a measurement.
{"formula": "Ca8NiAg2", "space_group": "C2/m", "property": "Bader charges", "method": {"name": "r²SCAN, with Bader's analysis of an all-electron density by linearised augmented plane waves (LAPW), on the structure that was relaxed by PAW", "program": "The DFT code, after a first analysis in the DFT code", "known_error": "LAPW is used since a first analysis by PAW showed a very flat density between the atoms. There a small change of the density can create, remove or multiply the electrons outside the atoms, and the DFT code warns that even a small error or strain can change an atom's charge by over 1 e. We give no figure for LAPW's own error, and these values are for one functional, one volume and one k-mesh, and for its default basis. A larger basis can still change or remove a faint maximum."}, "notes": ["Sites are numbered by element in the order of the structure's list, and are given only where an element's atoms differ by 0.05 e or more.", "A Bader charge is not an oxidation state: in a salt it's usually smaller, and in an alloy it also counts how the atoms share the space.", "Our own script averages the atoms' charges, and gives any maximum of the density on a bond between two like atoms of a non-metal or metalloid to those atoms.", "Electrons between the atoms, as in an electride, count as an atom's unless the density has a maximum there."], "structure": {"cell": {"a": 22.569, "b": 4.177, "c": 7.844, "beta": 92.38}, "sites": [["Ca", "4i", 0.104, 0, 0.5224], ["Ca", "4i", 0.1225, 0, 0.0169], ["Ca", "4i", 0.2651, 0, 0.2912], ["Ca", "4i", 0.4939, 0, 0.7705], ["Ni", "2a", 0, 0, 0], ["Ag", "4i", 0.3367, 0, 0.695]], "relaxed_in": "r²SCAN", "starting_structure": "a calculated one from the Alexandria database"}, "values": {"mean_charges_e": {"Ca": 0.93, "Ni": -2.61, "Ag": -2.42}, "charges_of_unlike_sites_e": {"Ca1": 0.61, "Ca2": 1.12, "Ca3": 1.1, "Ca4": 0.89}, "mean_basin_volumes_Å3": {"Ca": 25.6, "Ni": 49.4, "Ag": 57.6}}, "ground_state": {"method": "r²SCAN", "program": "dft", "energy_above_hull_meV_per_atom": 61, "magnetic_order": "none"}, "notes_on_the_results": {"notes": ["LAPW finds no maxima of the density that belong to no atom, but a small change of the density could create some.", "A run by PAW on the same build, with a cutoff of 700 eV, has no electrons outside the atoms, and the same charges within 0.01 e."]}, "run_times": {"this_property": ["r²SCAN single point with Bader charges (11 atoms, 288 k-points): 29 s on 16 vCPUs (AMD EPYC).", "r²SCAN all-electron LAPW single point with Bader charges (11 atoms, 288 k-points): 2.8 min on 4 vCPUs (Intel Xeon).", "r²SCAN single point with Bader charges (11 atoms, 288 k-points, 700 eV cutoff): 1.9 min on 4 vCPUs (Intel Xeon).", "Together these used 26 vCPU-minutes."]}}